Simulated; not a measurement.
{"material": "amorphous SiO₂/largely crystalline HfO₂ with an oxide layer of 75% Ta and 25% Lu", "family": "dipole layers between amorphous silica and largely crystalline hafnia", "design": {"dopant": "Lu", "codopant": "Ta", "share": 75}, "added_cations_1e14_per_cm2": {"Lu": 1.81, "Ta": 5.44}, "method": "Learned potentials made this structure. NEP89 quenched the two films, and PET-MAD relaxed them, and then, with every mass set to 25 u, melted the middle of the stack at 5000 K, held it at 3200 K for 4.5 ps, cooled it to 1400 K in 9 ps and then to 100 K, and relaxed it. r²SCAN at 500 eV (PAW, Γ point, dipole correction) then relaxed it for up to 12 steps, towards 0.12 eV/Å. Atoms tagged 0 stayed where the potentials put them, and those tagged 2 moved as one body. The undoped stacks' and crystalline oxides' values were calculated beforehand in the DFT code, with the same PAW files. A threshold shift is the vacuum step of a blank, which is the same stack with a layer of HfO₂, less this stack's.", "check_against_measurements": "This method missed its check: for six elements, differences between mean shifts were 0.32 V off, where 0.25 was allowed and predicting no change gives 0.44. That supports a large change's direction, and not its size. The other quantities are unchecked. No measured shift was compared for Lu.", "limits": "There is no silicon channel, gate metal or fixed charge, and the layer was put at the interface by hand. The potentials have no explicit long-range electrostatics. PET-MAD's energies favour large dipoles more than r²SCAN's do, so it probably exaggerates differences between layers. The slab's free faces can set its gap. The melt's height is fixed by an assumed volume for each oxide, which the added thickness mostly repeats.", "note": "This is one small glass. Its step scatters from glass to glass by 0.6 to 1.2 V, depending on the layer, so only the mean of many is a prediction. A state's shares are as the DFT code divides it among the atoms, and another division would give other shares.", "zero_of_the_shifts": "The blank only adds HfO₂ to HfO₂, which should shift nothing, yet its vacuum step lies 0.26 ± 0.05 V from that of the stack with no layer, for an unknown cause. So the zero of these shifts is unsure by about that much, and those from the blank were mostly more negative than the measured ones.", "threshold_shift_of_all_cells_V": {"mean": 0.035, "standard_error": 0.078, "cells": 127, "mean_from_the_stack_with_no_layer": 0.296}, "r2SCAN": {"vacuum_step_hafnia_less_silica_eV": -1.84, "slab_gap_eV": 2.359, "highest_filled_state_shares": {"Si": 0.07, "O": 0.93, "Hf": 0.0, "Lu": 0.0, "Ta": 0.0}, "lowest_empty_state_shares": {"Si": 0.0, "O": 0.39, "Hf": 0.15, "Lu": 0.01, "Ta": 0.45}, "threshold_shift_V": 0.313, "largest_force_left_eV_per_angstrom": 0.04, "dopants": {"Lu": {"effective_coordination_number": 5.12, "oxygen_bond_angstrom": 2.202, "share_of_its_oxygens_on_Si": 0.7, "share_of_its_oxygens_on_Hf": 0.0}, "Ta": {"effective_coordination_number": 4.81, "oxygen_bond_angstrom": 1.916, "share_of_its_oxygens_on_Si": 0.19, "share_of_its_oxygens_on_Hf": 0.63}}, "Si_O_Si_bridges": 43, "oxygens_on_one_Si": 10, "O_O_bonds": 0}, "structure_from_the_learned_potentials": {"cell_angstrom": [10.5, 10.5, 30.0], "elements": "Si Si O O Si O Si O Si Si O O O O O O Si O O Si O O Si O O O O O Si O O O O Si O O Si Si O O Si O Si Si O O Si Si O O O O O O Si O O O O O O O Si O O Si O Si Si O O Si O O O Hf Hf O Hf Hf O Hf Hf O O O O O O Hf O O O O O O O O O Hf Hf O O O Hf Hf O O O Hf O O O O Hf O Hf O O Hf Hf O Hf Hf Hf Hf O O O O O Hf O Hf O O O O O Hf O O O Hf Lu Ta Ta O O Ta O Ta O O O O O O O O O Ta O O O O O Ta O Lu", "tags": "10101111000111100010000110110000000110011110001110101001110001100001000111221222111212212211122122212112111212222121112212112121112222112121112211111111111111111111111111", "positions_angstrom": [[0.837, 3.859, 12.06], [3.743, 7.962, 6.412], [0.942, 8.833, 12.596], [6.683, 7.696, 8.307], [9.009, 5.825, 11.782], [1.164, 7.748, 9.749], [6.037, 9.525, 14.034], [2.694, 5.584, 9.44], [7.82, 4.75, 7.465], [2.595, 2.684, 7.742], [5.491, 1.182, 6.579], [4.365, 0.945, 11.017], [3.873, 8.193, 11.073], [7.504, 10.224, 13.797], [6.122, 9.655, 10.514], [7.615, 5.301, 8.984], [2.109, 6.927, 8.722], [10.08, 1.79, 8.578], [6.253, 6.932, 10.761], [6.416, 6.373, 9.192], [4.412, 10.348, 8.541], [3.906, 3.559, 8.061], [4.159, 0.345, 7.004], [6.09, 9.083, 15.6], [5.947, 8.276, 12.92], [9.396, 4.462, 7.302], [4.761, 2.779, 12.731], [4.984, 0.156, 13.552], [6.806, 7.455, 6.696], [1.114, 6.364, 7.59], [6.284, 1.548, 9.075], [2.072, 2.208, 9.178], [2.573, 7.153, 5.56], [4.028, 4.717, 9.182], [5.128, 5.672, 8.529], [0.186, 3.084, 10.802], [10.048, 7.971, 9.818], [6.64, 1.864, 7.51], [7.368, 5.939, 6.44], [2.435, 4.021, 11.857], [1.98, 2.426, 14.244], [0.016, 5.264, 12.195], [0.223, 9.986, 11.757], [9.496, 8.738, 6.768], [3.752, 9.564, 6.112], [1.523, 3.654, 7.068], [4.218, 1.239, 12.611], [0.639, 1.863, 9.823], [4.657, 4.178, 10.559], [0.493, 5.216, 5.372], [5.669, 6.831, 17.388], [6.892, 3.44, 7.233], [0.701, 3.07, 13.463], [9.544, 8.254, 8.329], [1.056, 6.641, 5.998], [9.31, 6.669, 10.435], [9.661, 9.229, 10.769], [0.905, 0.561, 10.746], [3.296, 7.754, 7.977], [2.926, 1.389, 6.851], [8.011, 1.134, 7.112], [10.017, 0.454, 12.934], [4.04, 4.051, 12.03], [10.473, 7.84, 5.815], [5.292, 7.533, 6.08], [9.605, 1.288, 7.084], [10.063, 10.273, 6.702], [5.312, 0.387, 9.793], [0.107, 3.94, 6.364], [7.954, 8.522, 6.225], [10.096, 2.412, 5.976], [5.392, 8.345, 11.219], [3.214, 0.178, 17.383], [9.526, 3.635, 18.399], [1.943, 4.083, 22.811], [8.662, 0.582, 24.193], [5.099, 3.987, 20.496], [4.661, 7.587, 22.617], [3.416, 0.584, 24.202], [6.076, 2.333, 23.092], [3.482, 6.516, 19.325], [9.571, 5.607, 17.99], [1.672, 7.474, 19.947], [9.913, 4.086, 22.606], [8.508, 1.689, 19.89], [9.912, 0.584, 22.61], [4.712, 2.337, 24.569], [5.907, 9.366, 21.029], [4.661, 0.587, 22.614], [0.829, 5.834, 23.092], [3.218, 8.781, 20.475], [7.128, 7.79, 19.442], [7.011, 0.252, 18.263], [9.91, 7.585, 22.607], [1.942, 7.586, 22.812], [2.714, 1.36, 13.234], [9.96, 2.336, 24.566], [7.52, 9.335, 24.616], [7.519, 5.83, 24.621], [3.717, 7.417, 17.195], [6.076, 9.334, 23.094], [6.237, 2.448, 21.008], [0.874, 5.909, 21.053], [2.269, 2.334, 24.628], [8.909, 7.821, 20.553], [10.246, 0.548, 20.331], [1.813, 5.959, 14.113], [2.27, 9.334, 24.627], [0.49, 9.04, 20.856], [3.414, 7.584, 24.204], [7.191, 0.584, 22.801], [4.662, 4.091, 22.617], [1.941, 0.584, 22.814], [0.008, 6.654, 16.355], [0.829, 2.333, 23.096], [10.239, 0.862, 18.213], [6.728, 8.768, 17.555], [5.8, 5.831, 20.959], [9.961, 9.33, 24.567], [8.665, 7.58, 24.193], [10.351, 4.22, 20.424], [7.518, 2.331, 24.615], [6.794, 0.582, 20.295], [5.117, 7.641, 20.322], [0.828, 9.333, 23.095], [2.834, 4.414, 18.473], [7.192, 4.084, 22.802], [4.78, 0.987, 19.689], [2.087, 2.757, 17.772], [5.051, 4.343, 18.454], [7.188, 7.582, 22.809], [3.414, 4.084, 24.203], [9.96, 5.831, 24.564], [8.664, 4.081, 24.191], [0.475, 2.366, 20.943], [4.759, 8.855, 18.462], [4.711, 5.834, 24.578], [1.87, 8.077, 17.972], [2.268, 5.834, 24.623], [8.414, 1.9, 17.81], [8.89, 1.203, 15.902], [10.144, 7.566, 18.916], [4.713, 9.336, 24.573], [6.074, 5.831, 23.1], [0.221, 7.275, 13.723], [10.48, 8.404, 17.017], [9.169, 10.494, 14.529], [8.921, 5.641, 20.002], [3.768, 7.38, 15.237], [6.227, 4.91, 16.927], [1.341, 1.658, 15.502], [3.436, 5.522, 14.722], [8.541, 9.77, 20.565], [8.71, 6.848, 13.058], [7.033, 3.192, 17.123], [7.916, 5.704, 16.946], [7.751, 4.854, 11.9], [8.678, 8.843, 17.292], [0.994, 5.188, 18.788], [3.208, 3.736, 20.272], [1.765, 0.476, 19.455], [3.514, 10.3, 19.247], [5.718, 5.137, 15.136], [3.288, 5.451, 16.739], [3.005, 3.595, 14.738], [0.927, 9.857, 16.382], [4.422, 5.364, 12.94], [1.5, 1.034, 17.306], [9.734, 8.773, 14.982], [6.557, 6.062, 13.115]]}, "structure_after_r2SCAN": {"cell_angstrom": [10.5, 10.5, 30.0], "elements": "Si Si O O Si O Si O Si Si O O O O O O Si O O Si O O Si O O O O O Si O O O O Si O O Si Si O O Si O Si Si O O Si Si O O O O O O Si O O O O O O O Si O O Si O Si Si O O Si O O O Hf Hf O Hf Hf O Hf Hf O O O O O O Hf O O O O O O O O O Hf Hf O O O Hf Hf O O O Hf O O O O Hf O Hf O O Hf Hf O Hf Hf Hf Hf O O O O O Hf O Hf O O O O O Hf O O O Hf Lu Ta Ta O O Ta O Ta O O O O O O O O O Ta O O O O O Ta O Lu", "tags": "10101111000111100010000110110000000110011110001110101001110001100001000111221222111212212211122122212112111212222121112212112121112222112121112211111111111111111111111111", "positions_angstrom": [[0.94, 3.829, 12.005], [3.743, 7.962, 6.412], [1.081, 8.816, 12.515], [6.683, 7.696, 8.307], [9.125, 5.774, 11.702], [1.189, 7.775, 9.741], [6.181, 9.552, 13.953], [2.698, 5.587, 9.458], [7.82, 4.75, 7.465], [2.595, 2.684, 7.742], [5.491, 1.182, 6.579], [4.389, 0.938, 10.994], [3.92, 8.184, 11.128], [7.659, 10.22, 13.705], [6.15, 9.65, 10.484], [7.615, 5.301, 8.984], [2.109, 6.927, 8.722], [10.08, 1.79, 8.578], [6.291, 6.924, 10.759], [6.416, 6.373, 9.192], [4.412, 10.348, 8.541], [3.906, 3.559, 8.061], [4.159, 0.345, 7.004], [6.229, 9.127, 15.519], [6.072, 8.297, 12.869], [9.396, 4.462, 7.302], [4.885, 2.765, 12.692], [5.117, 0.179, 13.508], [6.806, 7.455, 6.696], [1.114, 6.364, 7.59], [6.284, 1.548, 9.075], [2.072, 2.208, 9.178], [2.573, 7.153, 5.56], [4.028, 4.717, 9.182], [5.128, 5.672, 8.529], [0.223, 2.992, 10.833], [10.072, 7.96, 9.8], [6.64, 1.864, 7.51], [7.368, 5.939, 6.44], [2.54, 3.951, 11.786], [2.118, 2.5, 14.193], [0.149, 5.254, 12.093], [0.319, 9.94, 11.688], [9.496, 8.738, 6.768], [3.752, 9.564, 6.112], [1.523, 3.654, 7.068], [4.31, 1.238, 12.582], [0.655, 1.814, 9.799], [4.738, 4.13, 10.496], [0.493, 5.216, 5.372], [5.914, 6.905, 17.225], [6.892, 3.44, 7.233], [0.814, 3.129, 13.448], [9.544, 8.254, 8.329], [1.056, 6.641, 5.998], [9.374, 6.617, 10.356], [9.676, 9.172, 10.804], [0.966, 0.458, 10.612], [3.296, 7.754, 7.977], [2.926, 1.389, 6.851], [8.011, 1.134, 7.112], [10.176, 0.48, 12.836], [4.145, 4.008, 11.967], [10.473, 7.84, 5.815], [5.292, 7.533, 6.08], [9.605, 1.288, 7.084], [10.063, 10.273, 6.702], [5.329, 0.378, 9.775], [0.107, 3.94, 6.364], [7.954, 8.522, 6.225], [10.096, 2.412, 5.976], [5.436, 8.35, 11.217], [3.435, 0.203, 17.215], [9.795, 3.703, 18.216], [2.203, 4.18, 22.614], [8.922, 0.679, 23.996], [5.336, 4.08, 20.318], [4.921, 7.685, 22.42], [3.676, 0.681, 24.005], [6.337, 2.43, 22.895], [3.736, 6.616, 19.137], [9.835, 5.665, 17.782], [1.925, 7.545, 19.726], [10.173, 4.183, 22.41], [8.756, 1.779, 19.732], [10.172, 0.682, 22.414], [4.972, 2.434, 24.372], [6.152, 9.459, 20.838], [4.922, 0.685, 22.418], [1.089, 5.931, 22.896], [3.463, 8.861, 20.289], [7.382, 7.862, 19.28], [7.274, 0.338, 18.105], [10.17, 7.682, 22.411], [2.202, 7.683, 22.616], [2.817, 1.378, 13.223], [10.22, 2.434, 24.37], [7.78, 9.432, 24.42], [7.779, 5.927, 24.425], [3.984, 7.53, 16.994], [6.336, 9.431, 22.898], [6.488, 2.548, 20.82], [1.126, 6.01, 20.86], [2.529, 2.431, 24.431], [9.172, 7.901, 20.364], [10.494, 0.631, 20.162], [1.96, 5.942, 13.99], [2.53, 9.432, 24.43], [0.743, 9.115, 20.648], [3.674, 7.681, 24.007], [7.451, 0.681, 22.604], [4.922, 4.188, 22.42], [2.202, 0.681, 22.617], [0.246, 6.716, 16.15], [1.089, 2.431, 22.899], [10.468, 0.918, 18.065], [6.988, 8.847, 17.421], [6.048, 5.918, 20.773], [10.221, 9.427, 24.37], [8.925, 7.678, 23.997], [10.609, 4.305, 20.223], [7.778, 2.429, 24.419], [7.047, 0.675, 20.126], [5.362, 7.724, 20.144], [1.088, 9.43, 22.899], [3.084, 4.486, 18.288], [7.452, 4.181, 22.605], [5.049, 1.092, 19.463], [2.399, 2.799, 17.631], [5.304, 4.418, 18.279], [7.448, 7.679, 22.612], [3.674, 4.181, 24.006], [10.22, 5.928, 24.367], [8.925, 4.178, 23.995], [0.728, 2.456, 20.754], [5.021, 8.941, 18.298], [4.971, 5.932, 24.382], [2.11, 8.146, 17.757], [2.528, 5.932, 24.426], [8.644, 1.969, 17.64], [9.071, 1.251, 15.76], [10.38, 7.64, 18.712], [4.973, 9.434, 24.376], [6.334, 5.929, 22.903], [0.354, 7.236, 13.619], [10.718, 8.478, 16.822], [9.331, 10.51, 14.416], [9.187, 5.717, 19.809], [3.967, 7.434, 15.039], [6.465, 4.988, 16.761], [1.448, 1.781, 15.454], [3.597, 5.576, 14.579], [8.794, 9.847, 20.392], [8.834, 6.809, 12.967], [7.298, 3.285, 16.944], [8.153, 5.793, 16.793], [7.877, 4.797, 11.838], [8.919, 8.949, 17.126], [1.255, 5.272, 18.6], [3.446, 3.859, 20.104], [2.026, 0.564, 19.305], [3.783, 10.381, 19.078], [5.916, 5.185, 14.985], [3.531, 5.558, 16.588], [3.177, 3.641, 14.66], [1.134, 9.946, 16.186], [4.545, 5.349, 12.82], [1.731, 1.091, 17.195], [9.918, 8.788, 14.841], [6.681, 6.068, 12.987]]}, "run_times": ["melt and quench of 2 cells with the learned potential PET-MAD, 64 runs (170 atoms): 3,289 to 6,056 s each on 4 vCPUs (AMD EPYC, Intel Xeon).", "r²SCAN relaxation, 127 runs (170 atoms): 133 to 1,243 s each on 16 vCPUs (AMD EPYC, Intel Xeon).", "HSE06 single point, 4 runs (170 atoms): 658 to 1,104 s each on 16 vCPUs (AMD EPYC, Intel Xeon)."]}